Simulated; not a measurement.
{"formula": "Ba3SrBi2O9", "space_group": "P-3m1", "property": "relaxed structure and formation energy", "method": {"name": "r²SCAN", "program": "dft", "known_error": "On oxides and halides in our tests, it missed measured formation enthalpies by 0.07 eV per atom and volumes by 1% on average. Its competing phases and elements may have used any of our builds. Put on one zero, their energies agreed within 0.13 meV per atom in nine of ten, but about one magnetic run in fifty ended in another state."}, "notes": ["A learned potential took the relaxation's first steps, and DFT finished it. No distortion of lower symmetry was looked for, except any that an order of spins or orbitals brings, so the crystal may be unstable against one.", "The values with spin–orbit coupling rest on a further run, with no atom moved. All the others leave it out. In our tests on four compounds of Pb, formation energies lay 0.12 eV per atom below measured enthalpies on average without the coupling, and 0.03 below with it.", "The hull is built from a list of measured and predicted phases of these elements, in the same method. Most of those were relaxed by a learned potential and then loosely by DFT, which in a few left the potential's cell as it was.", "Without spin–orbit coupling, which lowers free atoms of Tl, Pb, Bi and Po, the cohesive energy is too high.", "A label such as Ba1 counts that element's sites, in the structure's order.", "The formation energy is relative to bcc Ba, fcc Sr (ferromagnetic in r²SCAN, unlike the real metal; the moments lower that metal by about 8 meV per Sr atom), rhombohedral Bi and O₂ molecules."], "caution": "Some of these results are doubtful; see the notes after them.", "values": {"formation_energy_eV_per_atom": -2.174, "energy_above_hull_meV_per_atom": 13, "cohesive_energy_eV_per_atom": 4.71, "band_gap_eV": 0.67, "gap_is_direct": false, "least_direct_gap_eV": 0.82, "density_g_per_cm3": 7.07, "volume_Å3_per_atom": 16.62, "magnetic_order": "none", "formation_energy_with_spin_orbit_eV_per_atom": -2.113, "band_gap_with_spin_orbit_eV": 0.66, "least_direct_gap_with_spin_orbit_eV": 0.79, "dimensions_of_bonding": 3, "is_polar": false, "nearest_neighbours_Å": {"Bi–O": 2.03, "Sr–O": 2.35, "Ba–O": 3.0}, "neighbours": {"Ba1": "12 O (6 at 3.00 and 6 at 3.07 Å) [BaO₁₂ cuboctahedron]", "Ba2": "12 O (3 at 3.06, 6 at 3.07 and 3 at 3.25 Å) [BaO₁₂ cuboctahedron]", "Sr": "6 O at 2.35 Å [SrO₆ octahedron, angles 86 to 94°]", "Bi": "6 O (3 at 2.03 and 3 at 2.18 Å) [BiO₆ octahedron]", "O1": "2 Bi at 2.18 Å (180° apart) and 4 Ba (2 at 3.06 and 2 at 3.07 Å)", "O2": "1 Bi at 2.03 Å, 1 Sr at 2.35 Å and 4 Ba (1 at 3.00, 2 at 3.07 and 1 at 3.25 Å)"}, "shortest_distances_of_other_pairs_Å": {"Ba–Bi": 3.75, "Ba–Sr": 3.78}, "lowest_mixture_of_other_formulas": [{"formula": "Ba4SrBi3O12", "space_group": "C2/m", "share_of_atoms": 0.889, "formation_energy_eV_per_atom": -2.151, "structure_is_by_analogy": true}, {"formula": "BaO2", "space_group": "I4/mmm", "share_of_atoms": 0.067, "formation_energy_eV_per_atom": -2.087, "structure_is_from": "the Materials Project"}, {"formula": "SrO", "space_group": "Fm-3m", "share_of_atoms": 0.044, "formation_energy_eV_per_atom": -2.976, "structure_is_from": "the Materials Project"}], "energy_above_that_mixture_meV_per_atom": 10}, "structure": {"cell": {"a": 6.138, "c": 7.64}, "sites": [["Ba", "1a", 0, 0, 0], ["Ba", "2d", "1/3", "2/3", 0.3271], ["Sr", "1b", 0, 0, 0.5], ["Bi", "2d", "1/3", "2/3", 0.8348], ["O", "3e", 0.5, 0, 0], ["O", "6i", 0.1734, 0.8266, 0.6898]], "relaxed_in": "r²SCAN", "before_relaxation": {"source": "a calculated one from the Alexandria database", "space_group": "P-3m1", "cell": {"a": 6.23, "c": 7.768}, "sites": [["Ba", "1a", 0, 0, 0], ["Ba", "2d", "1/3", "2/3", 0.321], ["Sr", "1b", 0, 0, 0.5], ["Bi", "2d", "1/3", "2/3", 0.8327], ["O", "3e", 0.5, 0, 0], ["O", "6i", 0.1719, 0.8281, 0.6892]]}}, "notes_on_the_results": {"notes": ["With a gap as narrow as this crystal's, r²SCAN can put the wrong valley lowest, as it does in Ge.", "Through its 12 O, Ba1 shares faces with 6 Ba, 2 Sr and 6 Bi, and corners with 12 Ba. Through its 12 O, Ba2 shares faces with 6 Ba, 3 Sr and 5 Bi, and corners with 12 Ba. Through its 6 O, Sr shares faces with 8 Ba, and corners with 6 Bi. Through its 6 O, Bi shares faces with 8 Ba, and corners with 3 Sr and 3 Bi (Bi–O–Bi 180°).", "The crystal lies 13 meV per atom above another structure of this formula, one from our own calculations in space group C2. That structure has a formation energy of −2.187 eV per atom and 16.6 Å³ per atom, and is listed with 15 atoms in its primitive cell. On its own mesh of k-points, that structure's gap is 0.9 eV in r²SCAN (a full calculation, which looks between those k-points, may find it up to 1 eV narrower, or closed).", "The relaxed crystal is itself among the listed phases, one from Alexandria.", "No moments survive from a start with parallel spins.", "The band gap is indirect, from A to Γ. The least direct gap lies at Γ.", "Spin–orbit coupling changes the gap by at most a third, and on average narrows the direct gaps by under a third of the least one, so the bands are taken not to be inverted by it.", "At its size, the gap in r²SCAN is typically 20 to 40% too narrow, by our tests, and can be under half the real one."]}, "run_times": {"relaxation_and_ground_state": ["The learned potential PET-MAD, first guess at the structure, which DFT may not use (15 atoms): 16 s on 4 vCPUs (Intel Xeon).", "r²SCAN single point, 3 runs (15 atoms): from 6 s (36 k-points, spin-polarised) to 15 s (144 k-points) on 4 vCPUs, summing to 31 s.", "r²SCAN relaxation (15 atoms, 100 k-points, 6 steps): 15 s on 4 vCPUs (Intel Xeon 6975P-C).", "r²SCAN single point with band energies, 2 runs (15 atoms, 100 k-points): 16 s (bands at 24 k-points) and 18 s (bands at 84 k-points) on 4 vCPUs (Intel Xeon 6975P-C).", "r²SCAN+SOC single point with band energies (15 atoms, 4×4×4 k-mesh, bands at 10 k-points): 30 s on 4 vCPUs (Intel Xeon 6975P-C).", "r²SCAN+SOC single point with band energies (15 atoms, 4×4×4 k-mesh, with a search for the band edges over many further k-points): 12 s on 16 vCPUs (AMD EPYC).", "Together these used 12 vCPU-minutes."]}}